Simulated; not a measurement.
{"formula": "Mg3PdZn", "space_group": "C2/m", "property": "relaxed structure and formation energy", "method": {"name": "r²SCAN", "program": "dft", "known_error": "On alloys and other crystals with few anions or none in our tests, it missed measured formation enthalpies by 0.05 eV per atom and volumes by 1.5% on average. Its competing phases and elements may have used any of our builds. Put on one zero, their energies agreed within 0.13 meV per atom in nine of ten, but about one magnetic run in fifty ended in another state."}, "notes": ["A learned potential took the relaxation's first steps, and DFT finished it. No distortion of lower symmetry was looked for, except any that an order of spins or orbitals brings, so the crystal may be unstable against one.", "The hull is built from a list of measured and predicted phases of these elements, in the same method. Most of those were relaxed by a learned potential and then loosely by DFT, which in a few left the potential's cell as it was.", "In our tests the cohesive energies of 22 transition metals missed by 0.4 eV per atom on average, and a compound carries its elements' errors in proportion.", "The states at the Fermi level are averaged over about 0.1 eV.", "A label such as Mg1 counts that element's sites, in the structure's order.", "The formation energy is relative to hcp Mg, fcc Pd (ferromagnetic in r²SCAN, unlike the real metal; the moments lower that metal by about 10 meV per Pd atom) and hcp Zn.", "Our list of phases has no other structure of this formula, so none was compared."], "values": {"formation_energy_eV_per_atom": -0.333, "energy_above_hull_meV_per_atom": 58, "cohesive_energy_eV_per_atom": 2.47, "band_gap_eV": 0.0, "states_at_fermi_level_per_eV_per_atom": 0.27, "unenhanced_sommerfeld_coefficient_mJ_per_K2_per_mol_of_atoms": 0.65, "density_g_per_cm3": 4.65, "volume_Å3_per_atom": 17.48, "magnetic_order": "none", "dimensions_of_bonding": 3, "is_polar": false, "nearest_neighbours_Å": {"Zn–Zn": 2.62, "Mg–Pd": 2.66}, "neighbours": {"Mg1": "1 Pd at 2.66 Å, 4 Zn (2 at 2.77 and 2 at 3.23 Å) and 8 Mg at 2.86 to 3.25 Å", "Mg2": "4 Pd (2 at 2.79, 1 at 2.85 and 1 at 2.86 Å), 3 Zn (1 at 2.85 and 2 at 2.87 Å) and 7 Mg at 2.99 to 3.27 Å", "Mg3": "3 Pd (1 at 2.68 and 2 at 2.69 Å), 2 Zn at 2.81 and 2.92 Å and 8 Mg at 2.99 to 3.27 Å", "Pd": "8 Mg at 2.66 to 2.86 Å [cube]", "Zn": "1 Zn at 2.62 Å and 9 Mg at 2.77 to 3.23 Å"}, "shortest_distances_of_other_pairs_Å": {"Pd–Pd": 3.29, "Pd–Zn": 3.3}, "lowest_mixture_of_other_formulas": [{"formula": "Mg26Pd7", "space_group": "Fm-3", "share_of_atoms": 0.518, "formation_energy_eV_per_atom": -0.366, "structure_is_by_analogy": true}, {"formula": "Mg2PdZn3", "space_group": "R-3m", "share_of_atoms": 0.4, "formation_energy_eV_per_atom": -0.409, "structure_is_from": "Alexandria"}, {"formula": "Mg5Pd2", "space_group": "P6_3/mmc", "share_of_atoms": 0.082, "formation_energy_eV_per_atom": -0.468, "structure_is_from": "the Materials Project"}], "energy_above_that_mixture_meV_per_atom": 58}, "structure": {"cell": {"a": 13.497, "b": 4.591, "c": 5.696, "beta": 97.9}, "sites": [["Mg", "4i", 0.0117, 0, 0.2531], ["Mg", "4i", 0.2078, 0, 0.651], ["Mg", "4i", 0.3836, 0, 0.0319], ["Pd", "4i", 0.1975, 0, 0.1484], ["Zn", "4i", 0.4054, 0, 0.5289]], "relaxed_in": "r²SCAN", "before_relaxation": {"source": "a calculated one from the Alexandria database", "space_group": "C2/m", "cell": {"a": 13.648, "b": 4.605, "c": 5.76, "beta": 97.39}, "sites": [["Mg", "4i", 0.0126, 0, 0.252], ["Mg", "4i", 0.2074, 0, 0.6541], ["Mg", "4i", 0.3843, 0, 0.027], ["Pd", "4i", 0.1994, 0, 0.1509], ["Zn", "4i", 0.404, 0, 0.5232]]}}, "notes_on_the_results": {"notes": ["No lower state came from starting with parallel spins."]}, "run_times": {"relaxation_and_ground_state": ["The learned potential PET-MAD, first guess at the structure, which DFT may not use (10 atoms): 10 s on 4 vCPUs (AMD EPYC).", "r²SCAN single point, 2 runs (10 atoms): 12 s (50 k-points, spin-polarised) and 13 s (192 k-points, light settings) on 4 vCPUs (AMD EPYC).", "r²SCAN single point, 3 runs (10 atoms): from 5 s (192 k-points, spin-polarised, light settings) to 12 s (576 k-points) on 16 vCPUs (AMD EPYC), summing to 27 s.", "r²SCAN relaxation, 2 runs (10 atoms, 5 steps): 12 s (240 k-points) and 18 s (576 k-points) on 16 vCPUs (AMD EPYC).", "r²SCAN single point with band energies (10 atoms, 270 k-points, bands at 341 k-points): 19 s on 16 vCPUs (AMD EPYC).", "Together these used 23 vCPU-minutes."]}}